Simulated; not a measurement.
{"formula": "Zr2PdPtCu2In2", "space_group": "P-4m2", "property": "plasma frequency and Fermi velocity", "method": {"name": "r²SCAN", "program": "The DFT code and BoltzTraP2 26.3.1", "known_error": "In our tests on 28 metals, its plasma frequencies missed the measured ones by 13% in the median and were mostly too high, most of all in the magnets Fe and FeSn, at 1.7 and 2.6 times the measured."}, "notes": ["BoltzTraP2 interpolated the bands from 144 irreducible k-points. The sums over the Fermi surface are at 300 K, without spin–orbit coupling. The plasma frequency is Drude's, unscreened. All electrons are taken to have one mean free path λ, which isn't calculated. Correlations that make electrons heavier are left out."], "structure": {"cell": {"a": 4.597, "c": 6.505}, "sites": [["Zr", "2g", 0, 0.5, 0.2541], ["Pd", "1a", 0, 0, 0], ["Pt", "1c", 0.5, 0.5, 0.5], ["Cu", "1b", 0.5, 0.5, 0], ["Cu", "1d", 0, 0, 0.5], ["In", "2g", 0, 0.5, 0.7551]], "relaxed_in": "r²SCAN", "starting_structure": "a calculated one from the Open Quantum Materials Database"}, "values": {"plasma_frequency_eV": 3.48, "rms_fermi_velocity_1e5_m_per_s": 4.67, "resistivity_times_mean_free_path_1e-16_ohm_m2": 20.2, "lowest_plasma_frequency_eV": 3.37, "highest_plasma_frequency_eV": 3.53, "resistivity_times_mean_free_path_along_best_axis_1e-16_ohm_m2": 19.3, "resistivity_times_mean_free_path_along_worst_axis_1e-16_ohm_m2": 22.3}, "ground_state": {"method": "r²SCAN", "program": "dft", "energy_above_hull_meV_per_atom": 28, "magnetic_order": "none"}, "notes_on_the_results": {"notes": ["The plasma frequency is 3.53 eV in the ab plane and 3.37 along c, with a root mean square of 3.48. On their own k-mesh, these sums have 0.36 states per eV and atom at the Fermi level.", "The resistivity times λ is 19.3 × 10⁻¹⁶ Ω m² in the ab plane and 22.3 along c, with a harmonic mean of 20.2."]}, "run_times": {"this_property": ["r²SCAN single point with band energies, 2 runs (8 atoms, 360 k-points): 27 s (bands at 60 k-points) and 34 s (bands at 144 k-points) on 4 vCPUs.", "r²SCAN single point with band energies (8 atoms, 360 k-points, bands at 320 k-points): 21 s on 16 vCPUs (AMD EPYC).", "BoltzTraP2, band interpolation and Boltzmann transport, 2 runs (8 atoms, 6 bands): 5 s (60 irreducible k-points) and 5 s (144 irreducible k-points) on 4 vCPUs (AMD EPYC).", "Together these used 10 vCPU-minutes."]}}